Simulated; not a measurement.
{"series": "on GaN(10-10), with one NH₂ on each top Ga and one H on each top N: GaMe₃ loses one Me after another, the first as it arrives from the gas", "what_changes": "the number of ligands already lost", "about": "These values are gathered from the members' own records, and the series may have further members that aren't given here. A pair of members is compared in the methods that have both. The methods disagree on it if two put it in opposite orders, each by more than any stated margin, and it's otherwise too close to tell if one is within that margin. Signs are counted likewise. A percentage is null where the mean size is within the margin. Agreement between methods doesn't show that they're right.", "quantities": [{"quantity": "the reaction energy, in eV", "methods_and_checks": ["Plane-wave PAW DFT on slabs in the DFT code, with no zero-point terms. A learned potential proposed the structures, r²SCAN+rVV10 converged them, and any other method is a single point on those. This sort of step missed our check against measurements. Against 4 measured apparent activation energies, of silanes with silica's OH and of water with Al–CH₃, with zero-point terms added, r²SCAN+rVV10 was off by 0.27 eV on average (31% of their mean size), and too low in 2. On the same structures the error was 0.26 eV (30%) in HSE06-D3(BJ), 0.28 eV (33%) in rev-vdW-DF2, 0.48 eV (56%) in RPBE. Of 5 differences over 0.3 eV between those cases, r²SCAN+rVV10 had the right sign in 3, and was off by 0.45 eV (55%) on average. One reference was measured in supercritical CO₂, and one is our slope through two measured rates. No barrier of a metal precursor, or on a nitride, was checked. As a rough test of energies, one molecule's ligand exchanges in r²SCAN+rVV10 released this share of a whole cycle's measured heat, which includes the film's condensation: 72% for Al₂O₃. RPBE has no dispersion term, so can put a state that dispersion binds, as it does a large adsorbed molecule, far too high. The methods' agreement is therefore also counted without it."], "members": [{"member": "0", "note": "Its own record lists a doubt.", "r²SCAN+rVV10": -1.82, "HSE06-D3(BJ)": -1.85, "rev-vdW-DF2": -1.56, "RPBE": -0.57, "ωB97M-V": -1.77}, {"member": "1", "note": "Its own record lists a doubt.", "r²SCAN+rVV10": 0.59, "HSE06-D3(BJ)": 0.64, "rev-vdW-DF2": 0.43, "RPBE": -0.13, "ωB97M-V": 0.65}], "agreement": {"margin": 0.03, "all methods but RPBE": {"on_each_member's_sign": {"agree": 2, "disagree": 0}, "on_each_pair's_order": {"agree": 1, "disagree": 0}}, "all methods": {"on_each_member's_sign": {"agree": 1, "disagree": 1}, "on_each_pair's_order": {"agree": 1, "disagree": 0}}, "HSE06-D3(BJ) against r²SCAN+rVV10": {"on_each_member's_sign": {"agree": 2, "disagree": 0}, "on_each_pair's_order": {"agree": 1, "disagree": 0}, "mean_difference": 0.01, "mean_absolute_difference_as_percent_of_the_mean_size": 3.3, "mean_absolute_difference_in_changes_between_members_as_percent_of_their_mean_size": 3.3}, "rev-vdW-DF2 against r²SCAN+rVV10": {"on_each_member's_sign": {"agree": 2, "disagree": 0}, "on_each_pair's_order": {"agree": 1, "disagree": 0}, "mean_difference": 0.05, "mean_absolute_difference_as_percent_of_the_mean_size": 17.4, "mean_absolute_difference_in_changes_between_members_as_percent_of_their_mean_size": 17.4}, "ωB97M-V against r²SCAN+rVV10": {"on_each_member's_sign": {"agree": 2, "disagree": 0}, "on_each_pair's_order": {"agree": 1, "disagree": 0}, "mean_difference": 0.055, "mean_absolute_difference_as_percent_of_the_mean_size": 4.6, "mean_absolute_difference_in_changes_between_members_as_percent_of_their_mean_size": 0.4}, "RPBE against r²SCAN+rVV10": {"on_each_member's_sign": {"agree": 1, "disagree": 1}, "on_each_pair's_order": {"agree": 1, "disagree": 0}, "mean_difference": 0.265, "mean_absolute_difference_as_percent_of_the_mean_size": 81.7, "mean_absolute_difference_in_changes_between_members_as_percent_of_their_mean_size": 81.7}}}]}